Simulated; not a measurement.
{"fragment": "Cl", "formula": "Cl", "covered_by": "Si*, 21 in the cell, or 13.7 a nm²", "face": "NbSi₂(10-12)", "about": "Part of a network of reactions for the thermal atomic layer deposition of NbSi2 on itself. The slab was cut from the crystal at rev-vdW-DF2's lattice (a = 4.810, c = 6.607 Å), and is 7.6 Å thick, with its lowest 52% of atoms held and Si outermost. In rev-vdW-DF2 it had the lowest surface energy, by only 1 to 3%, of 24 endings of 6 low-index faces that aren't polar, each in its smallest cell, at chemical potentials midway between those of the film's equilibria with its two neighbouring solids. In rev-vdW-DF2's tests of this slab with Cl, CO and an adatom, a finer k-mesh than the energies' moved an energy of adsorption by up to 0.006 eV (0.5%), a wider cell (where the site was the same) by 0.01 eV (1.0%), and more held layers by 0.03 eV (2.5%), where the percentages are of those energies' mean size.", "method": "Plane-wave PAW DFT in our DFT code. rev-vdW-DF2 made the structures and vibrations, from starts that learned potentials proposed, and r²SCAN+rVV10, optB88-vdW and RPBE are single points on those structures. optB88-vdW is close kin to rev-vdW-DF2, so their agreement shows little. RPBE has no dispersion, so it binds large fragments too weakly, to the slab and to each other. A star marks what is adsorbed. Energies are electronic, with no zero-point energy unless they say so. PET-MAD ran with D3 dispersion. The slab is Nb27Si60, with its lowest 45 atoms held, in a cell of 1.53 nm² by 25 Å, with a dipole correction. Its k-mesh is 2×2 shifted for structures and 3×3 shifted for energies, which are extrapolated from a Gaussian smearing of 0.2 eV. Each energy had a search for lower electronic states. rev-vdW-DF2's also tested for a magnet, and the other methods have spin only where it found one. In a bond or a structure the slab's atoms are marked (s) and the layer's (l), and z is from the slab's highest atom under the layer alone. Atoms count as bonded within 1.22 times the sum of their covalent radii plus 0.1 Å, and hollows of different stacking aren't told apart. Wavenumbers are with the slab held still, so by the reduced mass the stretch of a bond to one of its atoms is too low, by up to about half where that atom is much the lighter. The layer is held still too, so the stretch of a heavy atom's bond to one of its light atoms can be several times too low. The layer serves as the surface. Its atoms stay near their places in the lowest arrangement found in which all touch the slab, and none of the slab's moves by over about 1.8 Å. Each energy is taken against that layer alone. Whatever the equation names is added to the whole layer. Whether such a layer would form, or last at a process's temperature, isn't tested here.", "the_layer_alone_in_rev-vdW-DF2": {"copies_by_their_bonds": {"Si to 1 Nb and 1 Si": 9, "Si to 1 Si": 4, "Si to 2 Nb and 2 Si": 2, "Si to 1 Nb and 3 Si": 2, "Si to 1 Nb and 2 Si": 2, "Si to 2 Nb and 1 Si": 1, "Si to 2 Si": 1}, "contacts_of_bonding_length_between_copies": {"Si–Si": 29}}, "known_errors": ["Against 9 binding energies of H, O and small molecules on Ru, Rh and Ir, derived from measurements, the mean absolute error was 0.33 eV (29% of the mean size) in rev-vdW-DF2, 0.49 (43%) in r²SCAN+rVV10, 0.33 (29%) in optB88-vdW and 0.29 (25%) in RPBE. In rev-vdW-DF2, all of them were too strong. RPBE's error is mostly that of NH₃ and two alkanes, which it binds too weakly or not at all. In rev-vdW-DF2, 7 differences between them of over 0.2 eV (0.61 on average) were 25% off, and 100% had the right sign. So rev-vdW-DF2 missed our pass mark (0.2 eV and 25%, with differences under 50% off and 85% right in sign). Trends between faces are barely tested. No measured case had a halogen, a precursor or a large ligand, or was on Mo or a compound.", "That check is of clean faces. Among spectators only two values were checked, water's binding among O on Ru and CO's barrier to burning among O on Rh (with 0.44 of a layer, against the measured 0.5), and the mean absolute error was 0.18 eV (20% of the mean size) in rev-vdW-DF2, 0.33 (37%) in r²SCAN+rVV10, 0.18 (21%) in optB88-vdW and 0.27 (30%) in RPBE. These are too few for a pass.", "A lower arrangement may exist. A fragment that is no step's reactant has seldom had such a start.", "Of 161 random states and tops on covered faces, a search twice as long from another seed found one lower by over 0.1 eV for 29 (18%), by 1.12 eV at most, and only a higher one for 25. It found one for 1 of the 2 that had none.", "In 14 random cases with no spin in the narrower cells, VASP's r²SCAN+rVV10 gave the saddles' heights over their two ends within 0.008 eV of this program's on average (1.0% of their mean size), and 0.04 eV at worst."], "search": "The learned potential PET-MAD relaxed 32 starts. Another learned potential relaxed the lowest again, with more starts. DFT relaxed 4 of the proposed structures.", "reaction": "Cl(g) → Cl*", "its_energy_eV": {"covered": {"rev-vdW-DF2": -3.68, "r²SCAN+rVV10": -3.82, "optB88-vdW": -3.76, "RPBE": -3.37, "range": "0.45 eV, 12% of their mean size (0.14 eV without RPBE)", "signs": "agree"}, "clean": {"rev-vdW-DF2": -3.73, "r²SCAN+rVV10": -3.81, "optB88-vdW": -3.67, "RPBE": -3.22}}, "rise_from_the_clean_face_eV": {"rev-vdW-DF2": 0.04, "r²SCAN+rVV10": -0.01, "optB88-vdW": -0.09, "RPBE": -0.14, "range": "0.18 eV, of values near zero (0.13 eV without RPBE)", "signs": "differ"}, "in_rev-vdW-DF2": {"bonded": "Cl to 1 Si", "bonded_on_the_clean_face": "Cl to 1 Nb and 1 Si", "bonds_to_the_slab_Å": {"Cl1–Si(l)": [2.11]}, "bader_charge_e": -0.74, "work_function_eV": {"the_layer_alone": 4.68, "with_it": 4.91}, "structure_Å": "Cl1 0.00 0.00 4.54; Si(l) 0.45 0.15 2.49"}, "notes_on_the_results": {"doubts": ["Cl* moves an atom of the slab or the layer by 1.18 Å, so it doesn't simply lie on the face as that was cut."]}, "run_times": ["a search for a fragment's layers with the learned potential PET-MAD (120 atoms): 4,608 s on 16 vCPUs (AMD EPYC).", "anneals by molecular dynamics, and relaxations with a learned potential, and not DFT (108 atoms): 109 s on one shared H100.", "relaxations with a learned potential, and not DFT, 2 runs (108 to 109 atoms): 1 to 2 s each on one shared H100.", "rev-vdW-DF2 relaxation of a slab in our DFT code, 9 runs (108 to 109 atoms): 69 to 352 s each on 16 vCPUs (AMD EPYC, Intel Xeon).", "rev-vdW-DF2 single point on a slab in our DFT code, with a search for lower electronic states, 3 runs (108 to 109 atoms): 40 to 260 s each on 16 vCPUs (AMD EPYC, Intel Xeon).", "a search for a fragment's poses with the learned potential PET-MAD (109 atoms): 102 s on 16 vCPUs (Intel Xeon).", "r²SCAN+rVV10 single point on a slab in our DFT code, with a search for lower electronic states, 2 runs (108 to 109 atoms): 116 to 160 s each on 16 vCPUs (AMD EPYC).", "optB88-vdW single point on a slab in our DFT code, with a search for lower electronic states, 2 runs (108 to 109 atoms): 49 to 65 s each on 16 vCPUs (AMD EPYC).", "RPBE single point on a slab in our DFT code, with a search for lower electronic states, 2 runs (108 to 109 atoms): 37 to 56 s each on 16 vCPUs (AMD EPYC, Intel Xeon).", "rev-vdW-DF2 force constants of an adsorbate by finite differences in our DFT code (109 atoms): 112 s on 16 vCPUs (AMD EPYC)."]}